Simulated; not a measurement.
{"formula": "Mn2O3F", "space_group": "Amm2", "property": "lattice thermal conductivity", "of": {"temperature_K": 600}, "method": {"name": "the phonons' Boltzmann equation with three-phonon, four-phonon and isotope scattering but none by spins, and wave-like tunnelling between branches, on forces from r²SCAN+U", "program": "The DFT code, phono3py 4.13 and FourPhonon 1.3, with our own scripts for the force constants", "known_error": "In our test of r²SCAN near 300 K on 44 crystals that are bonded in three dimensions, it lay typically 13% above single crystals' measured values and 50% above polycrystals', and one in ten was off by a factor of 2. None of those was a metal or a magnet, or held hydrogen."}, "notes": ["The conductivity is a mean over directions, for the perfect lattice as it is at 0 K, whether or not that survives to this temperature.", "The force constants were fitted to the forces in 118 randomly displaced supercells, with Born charges found by perturbation theory with PBEsol+U, on the crystal as relaxed in that, with a U of 3.9 eV on Mn.", "The forces are those of the antiferromagnetic state that was calculated, at 0 K. Heat that the spins carry is left out, and so is their scattering of phonons. That scattering would lower the lattice's part, above all where the spins are disordered. In our test at 300 K, MnF₂, MnO and MnTe, and NiO and Fe₂O₃ with a U, came out at 0.7 to 1.4 times their measured conductivities, but Cr₂O₃ at 3.4 times.", "The strongest bonds set the cubic forces' share, which says little of a loosely held atom.", "The carriers' medians are weighted by the heat that each mode carries, and that of the free path needn't be the product of the other two. These medians follow whichever modes still carry the heat, so more scattering can raise them.", "The carriers' speed along a direction is only its part that way, and the figures that name no direction are of the mean.", "Branches are counted from the lowest at each wavevector.", "The phonons' mesh has 2,142 wavevectors, and a listed mode's share of the heat is that of all its equivalent wavevectors together. The modes nearest Γ also stand for the longer waves that the mesh misses, so their shares, and those of the lowest frequencies, depend on the mesh.", "Tunnelling between branches is in the conductivity, and is left out of the shares of the heat and of the medians.", "The crystal is taken as perfectly ordered, and any mixing of its elements on one kind of site, as in a solid solution, would usually lower the conductivity, and greatly if their masses differ widely.", "An element's sites are numbered in the order in which the structure lists them.", "The heat capacity and the diffusivity too are the vibrations' alone.", "Wavevectors q are in the reciprocal axes of the conventional cell.", "The remaining notes are on the crystal's structure and ground state.", "In our tests on oxides, the gap in r²SCAN with a U missed measured ones by 0.5 eV on average, and was about as often too wide as too narrow.", "r²SCAN+U can choose the wrong magnetic order, or give one to a crystal that really has none."], "structure": {"cell": {"a": 2.887, "b": 6.184, "c": 6.99}, "sites": [["Mn", "2a", 0, 0, 0], ["Mn", "2b", 0.5, 0, 0.4695], ["O", "2a", 0, 0, 0.3043], ["O", "4e", 0.5, 0.1989, 0.9854], ["F", "2a", 0, 0, 0.6619]], "relaxed_in": "r²SCAN+U (U = 1.7 eV on Mn)", "starting_structure": "a calculated one from the Materials Project"}, "values": {"conductivity_W_per_m_K": 11, "conductivity_by_axis_W_per_m_K": {"a": 18, "b": 12, "c": 2.9}, "isotopically_pure_conductivity_W_per_m_K": 11, "conductivity_in_100_nm_grains_W_per_m_K": 8.4, "conductivity_by_axis_within_one_100_nm_grain_W_per_m_K": {"a": 14, "b": 8.9, "c": 2.2}, "frequency_below_which_heat_is_carried_in_100_nm_grains_cm-1": {"50%": 148, "90%": 355}, "percent_of_heat_by_the_lowest_three_branches_in_100_nm_grains": 60, "lattice_thermal_diffusivity_mm2_per_s": 3.0, "isochoric_heat_capacity_MJ_per_m3_K": 3.67, "heat_carriers": {"median_free_path_nm": 14, "median_speed_km_per_s": 4.4, "median_lifetime_ps": 3.2, "percent_of_heat_capacity_that_carries_half_the_heat": 2.0}, "heat_carriers_along_the_best_direction": {"median_speed_km_per_s": 3.7, "median_lifetime_ps": 2.4, "percent_of_heat_capacity_that_carries_half_the_heat": 2.0}, "heat_carriers_along_the_worst_direction": {"median_speed_km_per_s": 2.1, "median_lifetime_ps": 4.3, "percent_of_heat_capacity_that_carries_half_the_heat": 0.51}, "frequency_below_which_heat_is_carried_cm-1": {"50%": 121, "90%": 319}, "percent_of_heat_by_frequency_cm-1": {"0 to 50": 12, "50 to 100": 29, "100 to 150": 20, "150 to 200": 13, "200 to 250": 10, "250 to 300": 5, "300 to 350": 3, "350 to 400": 1, "400 to 450": 1, "450 to 500": 0, "over 500": 5}, "percent_of_heat_by_branch": {"1": 17, "2": 28, "3": 23, "4": 8, "5": 6, "6": 6, "7 to 18": 12}, "modes_that_carry_the_most_heat": [{"branch": 3, "at": "q = (0, 1/9, 1/7)", "equivalent_wavevectors": 4, "frequency_cm-1": 63, "speed_km_per_s": 9.6, "lifetime_ps": 16, "percent_of_heat": 2.7}, {"branch": 3, "at": "q = (1/17, 0, 0)", "equivalent_wavevectors": 2, "frequency_cm-1": 62, "speed_km_per_s": 9.0, "lifetime_ps": 22, "percent_of_heat": 2.1}, {"branch": 3, "at": "q = (1/17, 1/9, 1/7)", "equivalent_wavevectors": 8, "frequency_cm-1": 86, "speed_km_per_s": 8.5, "lifetime_ps": 8.4, "percent_of_heat": 2.1}, {"branch": 2, "at": "q = (0, 1/9, 0)", "equivalent_wavevectors": 2, "frequency_cm-1": 30, "speed_km_per_s": 5.0, "lifetime_ps": 73, "percent_of_heat": 1.8}, {"branch": 3, "at": "q = (1/17, 0, 1/7)", "equivalent_wavevectors": 4, "frequency_cm-1": 70, "speed_km_per_s": 8.2, "lifetime_ps": 12, "percent_of_heat": 1.6}, {"branch": 2, "at": "q = (1/17, 0, 1/7)", "equivalent_wavevectors": 4, "frequency_cm-1": 37, "speed_km_per_s": 4.7, "lifetime_ps": 36, "percent_of_heat": 1.5}, {"branch": 3, "at": "q = (0, 1/9, 0)", "equivalent_wavevectors": 2, "frequency_cm-1": 61, "speed_km_per_s": 10, "lifetime_ps": 16, "percent_of_heat": 1.5}, {"branch": 2, "at": "q = (1/17, 1/9, 0)", "equivalent_wavevectors": 4, "frequency_cm-1": 52, "speed_km_per_s": 5.7, "lifetime_ps": 24, "percent_of_heat": 1.4}], "heat_capacity_weighted_anharmonic_linewidth_percent_of_frequency": 2.5, "cubic_forces_at_classical_thermal_displacements_percent_of_harmonic": 21, "four_phonon_percent_of_heat_carrying_phonons_scattering": 14, "tunnelling_percent_of_conductivity": 4}, "ground_state": {"method": "r²SCAN+U", "program": "dft", "energy_above_hull_meV_per_atom": 34, "magnetic_order": "antiferromagnetic"}, "notes_on_the_results": {"notes": ["The conductivity would be 19% higher without four-phonon scattering, and 2% lower in the relaxation-time approximation.", "Our own correction for the longest sound waves, which phono3py's mesh samples poorly, gives 8% of the conductivity.", "The grains' walls are taken to scatter every phonon. The conductivity in grains includes 0.42 W/(m K) of tunnelling, which was calculated again with the walls' scattering added to the modes' widths. The values by axis within one grain include tunnelling.", "Tunnelling isn't calculated again for the mean values without four-phonon scattering and with one isotope of each element, but is held at 0.42 W/(m K).", "By the fitted force constants, the lowest optical mode at Γ is 110 cm⁻¹, with 72% of its kinetic energy on O (55% on O2 and 17% on O1) and 27% on F; and the lowest mode of the waves that double the cell, at the zone-boundary point q = (0, 0, 1), is 82 cm⁻¹, moving the atoms mostly along b, with 66% of its kinetic energy on Mn (34% on Mn2 and 31% on Mn1), 24% on O (19% on O2) and 11% on F. A mode can be low because its atoms are heavy, so these shares needn't show which atom is held most loosely.", "A separate calculation of its harmonic spectrum, by frozen waves, found no imaginary mode at its own wavevectors."]}, "run_times": {"this_property": ["Drawing of randomly displaced supercells: 2 s on 4 vCPUs (AMD EPYC).", "r²SCAN+U single point, 122 runs (spin-polarised): from 12 s (36 atoms, 18 k-points) to 3.1 min (60 atoms, 12 k-points) on 16 vCPUs (Intel Xeon), summing to 94 min.", "PBEsol+U single point, 6 runs (12 atoms, spin-polarised): from 5 s (40 k-points, light settings) to 22 s (72 k-points) on 4 vCPUs (Intel Xeon), summing to 70 s.", "PBEsol+U search for the lowest filling of the orbitals, 2 runs (12 atoms, spin-polarised, light settings): 24 s (45 k-points) and 39 s (20 k-points) on 4 vCPUs (Intel Xeon).", "PBEsol+U relaxation (12 atoms, 160 k-points, spin-polarised, 6 steps): 23 s on 16 vCPUs (Intel Xeon).", "PBEsol+U single point with band energies (12 atoms, 320 k-points, bands at 198 k-points, spin-polarised): 29 s on 16 vCPUs (Intel Xeon).", "PBEsol+U single point with band energies, 2 runs (12 atoms, 320 k-points, spin-polarised): 16 s (bands at 23 k-points) and 16 s (bands at 14 k-points) on 4 vCPUs (Intel Xeon).", "PBEsol+U DFPT permittivity and Born charges with their ground state (12 atoms, 192 k-points, further k-points of its own for the field's response, spin-polarised): 50 s on 16 vCPUs (Intel Xeon).", "phono3py and FourPhonon, phonon Boltzmann transport with three-phonon scattering and randomly sampled four-phonon processes, after a fit of force constants to given forces (6 atoms, 2,142 three-phonon q-points): 6.7 min on 16 vCPUs (AMD EPYC).", "Together these used 27 vCPU-hours."]}}